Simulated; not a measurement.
{"formula": "Na4RuH6", "space_group": "R-3c", "property": "orbital make-up of the electronic states", "method": {"name": "r²SCAN, with Löwdin's projections of the states", "program": "our DFT code", "known_error": "In our tests on 61 crystals, our DFT code and VASP agreed within 0.05 eV on a centre and 1 point on a share nine times in ten, but another choice of orbitals often changes a share by 10 to 60% of itself, and typically moves a centre by 0.1 eV, or by 0.3 for an early metal's d and 0.7 for a metal's p."}, "notes": ["Our DFT code projects the states on free atoms' orbitals, made orthogonal by Löwdin's method, and our own script averages over energy, so counts and shares are approximate.", "A shell's centre is the mean energy of the middle 80% of its filled states, over all its element's atoms, and its marks are the means around their 10% and 90% points. Its count includes its share of the bonds, so a formally empty shell has one too.", "Energies are from the valence-band top, and states are counted down to −12 eV. A shell may have gaps between its marks, so its centre is a mean and needn't be a level. Weight in a distant band can pull a mark far out, and the centre too.", "The shares of the highest filled and the lowest empty state are means over any states that are degenerate with them. Those within 0.3 eV can differ, since a flatter band nearby can outweigh that state.", "The remaining notes are on the crystal's structure and ground state.", "The gap in r²SCAN is typically 20 to 30% too narrow, by our tests."], "caution": "Some of these results are doubtful; see the notes after them.", "values": {"filled_shells": {"Ru 4d": {"electrons_per_atom": 7.8, "centre_eV": -0.89, "lower_mark_eV": -3.9, "upper_mark_eV": 0.0}, "H 1s": {"electrons_per_atom": 1.3, "centre_eV": -3.05, "lower_mark_eV": -5.0, "upper_mark_eV": -2.0}}, "shares_within_0.3_eV_of_the_valence_band_top_percent": {"Ru 4d": 95, "H 1s": 1, "the rest": 4}, "shares_within_0.3_eV_of_the_conduction_band_bottom_percent": {"Ru 4d": 35, "H 1s": 19, "the rest": 46}, "shares_of_the_highest_filled_state_percent": {"Ru 4d": 98, "the rest": 2}, "shares_of_the_lowest_empty_state_percent": {"Ru 4d": 37, "H 1s": 16, "the rest": 47}}, "structure": {"cell": {"a": 9.044, "c": 11.267}, "sites": [["Na", "6a", 0, 0, 0.25], ["Na", "18e", 0.3803, 0, 0.25], ["Ru", "6b", 0, 0, 0], ["H", "36f", 0.0307, 0.1705, 0.4115]], "relaxed_in": "r²SCAN", "starting_structure": "a calculated one from the Materials Project"}, "ground_state": {"method": "r²SCAN", "program": "our DFT code", "energy_above_hull_meV_per_atom": 0, "magnetic_order": "none"}, "notes_on_the_results": {"notes": ["The rest of the states lies in shells that aren't named, such as most elements' outer s, or in no orbital, as between the atoms. At the conduction-band bottom it is so large that the named shells are a poor description. Most metals' empty p shells aren't projected on, so their neighbours' counts and shares take in part of that weight."]}, "run_times": {"this_property": ["Our DFT code, r²SCAN single point with density of states (22 atoms, 4×4×4 k-mesh, 9×9×9 k-mesh for the density of states): 11 s on 16 vCPUs (AMD EPYC)."]}}